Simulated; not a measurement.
{"material": "P-31c Ti₆O(0001) on Fm-3m PtSn₂(111)", "family": "joints between two conductors", "design": {"substrate": "PtSn2", "film": "Ti6O", "fit": 1}, "method": "One abrupt interface between two stoichiometric slabs in vacuum, at 0 K, with the film strained to the substrate. Indices are on the axes of each space group's standard setting. Each crystal was relaxed beforehand in r²SCAN+rVV10 in VASP. The learned potential PET-MAD ranked its faces and endings, and with D3 chose the arrangement, and but for magnetic metals and some other magnets set the film's thinning and inner displacements and each slab's far face, which DFT holds as they are. r²SCAN+rVV10 in our DFT code (PAW, 480 eV, dipole correction) relaxed up to 6 Å on each side of the interface, and the same atoms of each slab alone, for up to three pairs of endings. The values are those of the pair with the highest work of separation less the cost of its two cuts, which is the potential's less what the bare slabs gain in DFT.", "check_against_measurements": {"summary": "The works were compared with published values for 30 pairs. The 6 pairs of solid elements, whose values rest on estimated surface energies, were 0.27 J/m² off (root mean square), but the 24 of a metal on a carbide, nitride or boride, mostly measured as liquid drops and then raised by 28% (the median by which the solid metals' calculated surface energies exceed their liquids' measured surface tensions), were 1.3 J/m² too high on average, and their differences hardly beat predicting none (1.15 against 1.26 J/m²). The work functions of 41 faces, nearly all of elements, were 0.31 eV off, and 0.11 eV too low on average. Works between other compounds, and the distance, are unchecked. About a fifth of the library was added after this comparison: most of its magnets, ordered alloys and semimetals, every crystal of over 24 atoms, and those with Pr, Nd or a noble gas.", "properties": {"work of separation": {"bar": "missed, with an error in a change of 1.18 J/m², against a bar of 0.45 and 1.44 for predicting no change", "least_change_taken_as_resolved": "1.45 J/m²"}, "contact potential": {"bar": "missed, with an error in a change of 0.41 eV, against a bar of 0.30 and 0.82 for predicting no change", "least_change_taken_as_resolved": "0.45 eV"}}}, "warnings": ["Nothing tests how far the two crystals would react in time, or whether this interface could be grown. Other faces, endings or oxygen contents can give very different values."], "caution": "Some of these results are doubtful; see the notes after them.", "substrate": {"formula": "PtSn2", "space_group": "Fm-3m", "lattice_lengths_A": [6.455, 6.455, 6.455], "face": "(111)", "cells_in_the_ending": 1, "outer_planes_before_relaxing": "Sn, Pt at 0.9 Å, Sn at 1.9 Å", "on_the_relaxed_bare_face": "each element's outermost atom lies at a depth of 0.0 Å for Sn and 1.1 Å for Pt", "bare_work_function_eV": 4.32}, "film": {"formula": "Ti6O", "space_group": "P-31c", "lattice_lengths_A": [5.097, 5.097, 9.437], "face": "(0001)", "cells_in_the_ending": 1, "outer_planes_before_relaxing": "Ti₃, Ti₃ at 2.2 Å", "on_the_relaxed_bare_face": "each element's outermost atom lies at a depth of 0.0 Å for Ti and 3.4 Å for O", "note": "The lattice lengths are the unstrained crystal's, and the bare levels the strained film's.", "bare_work_function_eV": 4.44}, "fit": "3 cells of Ti₆O(0001) on 4 of PtSn₂(111), with [01-10] along [10-1], in 72.2 Å² and 111 atoms; the film is strained by +3.4% and +3.4% in the plane and −1.3% along its normal", "values": {"work_of_separation_J_per_m2": 2.65, "shortest_distance_across_A": 2.6, "contact_potential_eV": 0.12}, "standard_errors": {}, "definitions": {"work_of_separation_J_per_m2": "The energy to part the interface into two relaxed slabs, with the film still strained.", "shortest_distance_across_A": "The shortest distance between an atom of the substrate and one of the film.", "contact_potential_eV": "The film's work function less the substrate's, on the bare faces that join."}, "search": ["the learned potential PET-MAD, with D3's dispersion, relaxed 32 placings of 2 pairs of endings, and has a work of separation of 2.92 J/m² for this one", "PtSn₂ ends, before relaxing and in one cell of its face, in Sn, Pt at 0.9 Å, Sn at 1.9 Å", "Ti₆O ends, before relaxing and in one cell of its face, in Ti₃, Ti₃ at 2.2 Å"], "other_endings": [], "bonding": "shortest distance across 2.60 Å (Ti–Pt, the film's atom first); contacts within 1.17 times their covalent radii and 0.7 Å of both atoms' shortest: Ti–Pt 8.3 per nm² at 2.60–3.24 Å, Ti–Sn 16.6 per nm² at 2.68–3.05 Å", "structure": {"cell_A": [[9.129, 0.0, 0.0], [-4.564, 7.906, 0.0], [0.0, 0.0, 40.96]], "symbols": "Sn Pt Sn Sn Pt Sn Sn Pt Sn Sn Pt Sn Sn Pt Sn Sn Pt Sn Sn Pt Sn Sn Pt Sn Sn Pt Sn Sn Pt Sn Sn Pt Sn Sn Pt Sn Sn Pt Sn Sn Pt Sn Sn Pt Sn Sn Pt Sn O Ti Ti Ti Ti Ti Ti O Ti Ti Ti Ti Ti Ti O Ti Ti Ti Ti Ti Ti O Ti Ti Ti Ti Ti Ti O Ti Ti Ti Ti Ti Ti O Ti Ti Ti Ti Ti Ti O Ti Ti Ti Ti Ti Ti O Ti Ti Ti Ti Ti Ti O Ti Ti Ti Ti Ti Ti", "substrate_atoms": 48, "positions_from_the_learned_potential_A": [[-0.0, 2.62, 6.63], [4.56, 7.9, 7.73], [2.28, 1.31, 8.51], [4.56, 7.9, 10.44], [2.28, 1.32, 11.35], [0.0, 2.64, 12.29], [2.28, 1.32, 14.15], [-0.0, 2.64, 15.05], [0.04, 0.03, 16.0], [-0.14, 2.73, 17.93], [0.01, 0.04, 18.77], [2.27, 1.33, 19.52], [-2.28, 6.58, 6.63], [6.85, 3.94, 7.73], [0.0, 5.26, 8.51], [6.85, 3.95, 10.44], [0.0, 5.27, 11.35], [-2.28, 6.59, 12.29], [0.0, 5.27, 14.15], [-2.29, 6.58, 15.06], [6.84, 3.95, 16.01], [-2.3, 6.43, 17.95], [-2.31, 4.0, 20.08], [0.17, 5.37, 19.72], [4.56, 2.62, 6.63], [0.0, 7.9, 7.73], [6.85, 1.31, 8.51], [-0.0, 7.9, 10.44], [6.85, 1.32, 11.35], [4.56, 2.64, 12.29], [6.85, 1.32, 14.15], [4.57, 2.64, 15.06], [4.51, 0.03, 16.0], [4.69, 2.72, 17.94], [4.52, 0.02, 18.78], [6.82, 1.15, 19.71], [2.28, 6.58, 6.63], [2.28, 3.94, 7.73], [4.57, 5.26, 8.51], [2.28, 3.95, 10.44], [4.56, 5.27, 11.35], [2.28, 6.59, 12.29], [4.56, 5.27, 14.15], [2.28, 6.59, 15.06], [2.28, 3.91, 16.0], [2.27, 6.6, 17.78], [2.28, 3.93, 18.78], [4.37, 5.4, 19.72], [0.75, 3.97, 34.33], [-0.69, 3.13, 33.35], [0.75, 5.63, 33.35], [2.2, 3.13, 33.35], [3.77, 2.2, 31.16], [-2.29, 7.5, 31.16], [0.77, 2.2, 31.16], [2.27, 1.33, 29.96], [2.28, 3.05, 28.75], [0.78, 0.47, 28.75], [3.76, 0.47, 28.75], [0.77, 2.24, 26.51], [2.26, 4.82, 26.51], [-0.74, 4.84, 26.52], [0.78, 3.97, 25.31], [-0.71, 3.06, 24.19], [0.79, 5.71, 24.13], [2.24, 3.11, 23.99], [3.82, 2.25, 21.77], [-2.29, 7.42, 21.77], [0.71, 2.24, 21.77], [5.32, 6.6, 34.33], [3.87, 5.76, 33.35], [0.75, 0.36, 33.35], [-2.37, 5.77, 33.35], [-0.8, 4.83, 31.16], [6.84, 2.23, 31.16], [5.34, 4.84, 31.16], [6.84, 3.97, 29.96], [-2.29, 5.69, 28.75], [5.34, 3.11, 28.75], [-0.8, 3.11, 28.75], [5.3, 4.89, 26.53], [-2.33, 7.49, 26.51], [3.82, 7.51, 26.5], [-3.83, 6.65, 25.31], [3.79, 5.78, 24.14], [0.76, 0.42, 23.99], [-2.3, 5.78, 24.2], [-0.82, 4.83, 22.14], [6.83, 2.27, 22.13], [5.35, 4.83, 22.14], [5.32, 1.33, 34.33], [3.87, 0.49, 33.35], [5.32, 3.0, 33.35], [6.76, 0.5, 33.35], [3.77, 7.47, 31.16], [2.27, 4.87, 31.16], [0.77, 7.47, 31.16], [2.27, 6.6, 29.96], [6.84, 0.42, 28.75], [0.78, 5.74, 28.75], [3.76, 5.74, 28.75], [0.72, 7.5, 26.51], [6.8, 2.19, 26.52], [3.8, 2.18, 26.5], [5.29, 1.31, 25.3], [3.82, 0.47, 23.99], [5.26, 3.06, 24.19], [6.79, 0.43, 24.14], [3.73, 7.48, 21.79], [2.28, 4.9, 21.79], [0.79, 7.45, 21.79]], "relaxed_positions_A": [[-0.0, 2.62, 6.63], [4.56, 7.9, 7.73], [2.28, 1.31, 8.51], [4.56, 7.9, 10.44], [2.28, 1.32, 11.35], [0.0, 2.64, 12.29], [2.28, 1.32, 14.15], [-0.01, 2.64, 15.03], [0.05, 0.03, 16.04], [-0.13, 2.71, 17.94], [0.08, 0.01, 18.79], [2.28, 1.32, 19.59], [-2.28, 6.58, 6.63], [6.85, 3.94, 7.73], [0.0, 5.26, 8.51], [6.85, 3.95, 10.44], [0.0, 5.27, 11.35], [-2.28, 6.59, 12.29], [0.0, 5.27, 14.15], [-2.29, 6.6, 15.01], [6.83, 3.97, 15.98], [-2.26, 6.38, 17.96], [-2.26, 3.94, 20.21], [0.2, 5.37, 19.73], [4.56, 2.62, 6.63], [0.0, 7.9, 7.73], [6.85, 1.31, 8.51], [-0.0, 7.9, 10.44], [6.85, 1.32, 11.35], [4.56, 2.64, 12.29], [6.85, 1.32, 14.15], [4.55, 2.64, 15.01], [4.49, 0.04, 16.05], [4.76, 2.73, 17.96], [4.52, 0.04, 18.8], [6.87, 1.11, 19.73], [2.28, 6.58, 6.63], [2.28, 3.94, 7.73], [4.57, 5.26, 8.51], [2.28, 3.95, 10.44], [4.56, 5.27, 11.35], [2.28, 6.59, 12.29], [4.56, 5.27, 14.15], [2.28, 6.59, 15.06], [2.28, 3.89, 16.04], [2.3, 6.58, 17.8], [2.3, 3.88, 18.8], [4.36, 5.38, 19.76], [0.75, 3.97, 34.36], [-0.7, 3.13, 33.38], [0.75, 5.63, 33.37], [2.19, 3.14, 33.38], [3.76, 2.2, 31.18], [-2.3, 7.5, 31.18], [0.77, 2.2, 31.18], [2.27, 1.33, 29.98], [2.27, 3.05, 28.77], [0.77, 0.47, 28.77], [3.76, 0.47, 28.77], [0.76, 2.24, 26.56], [2.27, 4.81, 26.54], [-0.73, 4.84, 26.56], [0.78, 3.95, 25.35], [-0.72, 3.07, 24.22], [0.81, 5.71, 24.18], [2.23, 3.11, 24.03], [3.84, 2.24, 21.86], [-2.3, 7.43, 21.87], [0.67, 2.26, 21.83], [5.31, 6.6, 34.36], [3.87, 5.76, 33.38], [0.75, 0.36, 33.37], [-2.37, 5.77, 33.38], [-0.81, 4.83, 31.18], [6.83, 2.23, 31.18], [5.33, 4.84, 31.18], [6.83, 3.97, 29.98], [-2.29, 5.69, 28.77], [5.34, 3.11, 28.77], [-0.81, 3.11, 28.77], [5.3, 4.89, 26.56], [-2.33, 7.5, 26.56], [3.82, 7.5, 26.54], [-3.82, 6.65, 25.35], [3.8, 5.78, 24.16], [0.72, 0.44, 24.04], [-2.31, 5.79, 24.22], [-0.8, 4.84, 22.18], [6.83, 2.24, 22.18], [5.39, 4.8, 22.16], [5.31, 1.33, 34.36], [3.87, 0.49, 33.38], [5.31, 3.0, 33.37], [6.75, 0.5, 33.38], [3.76, 7.47, 31.18], [2.27, 4.87, 31.18], [0.77, 7.47, 31.18], [2.27, 6.6, 29.98], [6.84, 0.42, 28.77], [0.77, 5.74, 28.77], [3.76, 5.74, 28.77], [0.71, 7.51, 26.55], [6.79, 2.19, 26.56], [3.8, 2.19, 26.56], [5.27, 1.31, 25.35], [3.84, 0.45, 24.03], [5.26, 3.05, 24.22], [6.78, 0.4, 24.18], [3.74, 7.5, 21.87], [2.28, 4.89, 21.87], [0.78, 7.44, 21.85]], "largest_force_eV_per_A": 0.027}, "notes_on_the_results": {"warnings": ["The joined cell has rearranged, moving an atom of Pt in PtSn₂ by 1.4 Å, and another search could end elsewhere."]}, "run_times": ["structure search with the learned potential PET-MAD and D3 (111 atoms): 148 s on 16 vCPUs (AMD EPYC).", "r²SCAN+rVV10 relaxation of a slab in our DFT code, 3 runs (48 to 111 atoms): 25 to 180 s each on 16 vCPUs (AMD EPYC, Intel Xeon).", "r²SCAN+rVV10 single point of a slab in our DFT code, 3 runs (48 to 111 atoms): 46 to 323 s each on 16 vCPUs (AMD EPYC, Intel Xeon)."]}